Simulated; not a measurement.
{"formula": "C15H10N4O2", "space_group": "P-1", "property": "band gap", "method": {"name": "HSE06, without phonons or spin–orbit coupling, but for the values that name the coupling", "program": "dft", "known_error": ""}, "notes": ["HSE06's band edges were sought on its k-mesh, at points where the ground state's bands lie at or near their edges, and where its own levels pointed to a narrower gap. So a place that symmetry doesn't fix is usually taken from those bands, and is only rough.", "Coordinates of k are in the reciprocal axes of the conventional cell."], "values": {"band_gap_eV": 3.33, "gap_type": "indirect", "valence_top_at": "zone-boundary point k = (0.5, 0.5, 0)", "conduction_bottom_at": "zone-boundary point k = (0.5, 0, 0.5)", "least_direct_gap_eV": 3.44, "least_direct_gap_at": "near k = (0.48, 0.26, −0.02)", "band_gap_with_spin_orbit_eV": 3.32}, "structure": {"cell": {"a": 6.781, "b": 7.945, "c": 11.715, "alpha": 85.59, "beta": 82.71, "gamma": 73.07}, "sites": [["C", "2i", -0.0027, 0.2457, 0.0469], ["C", "2i", 0.0473, 0.3579, 0.1171], ["C", "2i", 0.1492, 0.1698, 0.9609], ["C", "2i", 0.2408, 0.3925, 0.1025], ["C", "2i", 0.2444, 0.0948, 0.5102], ["C", "2i", 0.2637, 0.5294, 0.735], ["C", "2i", 0.2597, 0.8344, 0.6595], ["C", "2i", 0.2549, 0.9221, 0.5435], ["C", "2i", 0.25, 0.1392, 0.3925], ["C", "2i", 0.2684, 0.6285, 0.5266], ["C", "2i", 0.2659, 0.7977, 0.4636], ["C", "2i", 0.264, 0.0138, 0.3124], ["C", "2i", 0.2707, 0.8402, 0.3467], ["C", "2i", 0.3446, 0.2026, 0.9457], ["C", "2i", 0.3939, 0.3134, 0.0155], ["H", "2i", 0.1185, 0.0843, 0.902], ["H", "2i", 0.1511, 0.7819, 0.9398], ["H", "2i", 0.2326, 0.1926, 0.5722], ["H", "2i", 0.2451, 0.2732, 0.364], ["H", "2i", 0.2681, 0.053, 0.2216], ["H", "2i", 0.2775, 0.7429, 0.2852], ["H", "2i", 0.3227, 0.4005, 0.6976], ["H", "2i", 0.3638, 0.5423, 0.7975], ["H", "2i", 0.4573, 0.1388, 0.8769], ["H", "2i", 0.4566, 0.6604, 0.9975], ["O", "2i", 0.2653, 0.8914, 0.7517], ["O", "2i", 0.2769, 0.4874, 0.4911], ["N", "2i", 0.0585, 0.5418, 0.7933], ["N", "2i", 0.0607, 0.5482, 0.2442], ["N", "2i", 0.2395, 0.5102, 0.1828], ["N", "2i", 0.2615, 0.661, 0.6435]], "relaxed_in": "r²SCAN+rVV10", "starting_structure": "a measured one from the Crystallography Open Database"}, "ground_state": {"method": "r²SCAN+rVV10", "program": "dft", "energy_above_hull_meV_per_atom": 254, "band_gap_eV": 2.58, "magnetic_order": "none"}, "notes_on_the_results": {"notes": ["The gap with spin–orbit coupling is HSE06's, less the 0.01 eV that the coupling takes from the gap in r²SCAN on this structure.", "The remaining notes are on the crystal's structure and ground state.", "Its volume ends 6% smaller than in the measured structure from which it began. The calculation leaves out thermal and zero-point expansion."]}, "run_times": {"this_property": ["HSE06 single point with band energies (62 atoms, 18 k-points, bands at 8 k-points): 42 s on 32 vCPUs (Intel Xeon).", "r²SCAN single point, 2 runs (62 atoms): 13 s (18 k-points) and 43 s (80 k-points) on 16 vCPUs (Intel Xeon).", "r²SCAN single point with band energies, 2 runs (62 atoms, 18 k-points): 22 s (bands at 52 k-points) and 61 s (bands at 75 k-points) on 16 vCPUs (Intel Xeon).", "r²SCAN+SOC single point with band energies (62 atoms, 18 k-points, with a search for the band edges over many further k-points): 30 s on 16 vCPUs (Intel Xeon).", "Together these used 67 vCPU-minutes.", "Of these, the runs added for a study of the band edges with spin–orbit coupling (methods run: r²SCAN, r²SCAN+SOC) used 45 vCPU-minutes.", "A calculation may also rest on runs that weren't added for it."]}}